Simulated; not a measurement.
{"formula": "Cd4Te3Se", "space_group": "P-43m", "property": "point defect", "of": {"defect": "Li on Cd's site"}, "method": {"name": "DD-RSH-CAM supercell at one k-point, with the atoms held where r²SCAN+rVV10 left them after a search in PBEsol, and corrected for its size", "program": "VASP 6.6.1, with our DFT code for the band gap and the permittivities, and pydefect 0.10.1 for the correction", "known_error": "Four deep acceptors' levels were 0.4 to 1.2 eV deeper than measured."}, "notes": ["Charges from +1 to −1 were calculated, in a supercell of 48 atoms whose images lie 11.1 Å apart. There, at one mean-value k-point, away from Γ, VASP relaxed six defect structures with PBEsol, and then, with r²SCAN+rVV10, the best at each charge that the defect held. A relaxation stops, often at its first step in the second functional, once it is predicted to gain under 4 meV more in the first or 8 meV in the second, and that gain is counted. One that runs out of steps may have up to 50 meV left. The size correction (after Kumagai and Oba) uses a static permittivity of 10.5.", "VASP then ran DD-RSH-CAM on four of the defect's structures and on the perfect cell, with the atoms held. Those are the states that were stable in r²SCAN or might become so, and the hybrid hasn't tested any other charge. The valence-band top is the perfect cell's highest level, moved by r²SCAN's step from its k-point to the true top, and the gap of 1.8 eV is DD-RSH-CAM's by our DFT code. These values leave out spin–orbit coupling, which narrows the ground state's gap by 0.23 eV. DD-RSH-CAM's share of exact exchange falls from 100% at short range to 14% at long range, which is the inverse of the crystal's electronic permittivity, and is half way between at 0.4 Å.", "Only the nearest neighbours are listed, so longer bonds may be left out.", "A shallow level's depth isn't the hybrid's own, since the model takes its mass and permittivity from the study in r²SCAN.", "The remaining notes are on the crystal's structure and ground state.", "Without spin–orbit coupling, a narrow gap in r²SCAN+rVV10 of a compound of Sb, Te, Hg or Tl can be too wide as well as too narrow.", "With spin–orbit coupling a gap in r²SCAN+rVV10 is usually too narrow, so it needn't be nearer the real one than the gap without."], "caution": "Some of these results are doubtful; see the notes after them.", "values": {"host_band_gap_eV": 1.84, "stable_charges": [0, -1], "transition_levels": [{"charges": "0/-1", "above_valence_band_eV": 0.08, "below_conduction_band_eV": 1.76, "kind": "shallow acceptor"}]}, "structure": {"cell": {"a": 6.414}, "sites": [["Cd", "4e", 0.2409, 0.2409, 0.2409], ["Te", "3c", 0, 0.5, 0.5], ["Se", "1a", 0, 0, 0]], "relaxed_in": "r²SCAN+rVV10", "starting_structure": "an ordered model of a disordered alloy, made by putting other elements into a structure from the Materials Project or the Crystallography Open Database and relaxing it with the learned potential PET-OMat"}, "ground_state": {"method": "r²SCAN+rVV10", "program": "our DFT code", "energy_above_hull_meV_per_atom": 11, "magnetic_order": "none"}, "notes_on_the_results": {"notes": ["As the Fermi level rises through the gap, the defect's charge goes from 0 to −1. (0/−1) is shallow: no deeper state of its hole was found, and a hydrogen-like model with a calculated band mass of 0.62 free-electron masses binds it by roughly 0.077 eV. No positive state was found to be stable in the gap (though the crossing (+1/−1) lies only 0.12 eV inside the valence band).", "Counting from the valence-band top, the study from r²SCAN+rVV10's energies, in HSE06's gap of 1.4 eV, has (0/−1) shallow, about 0.077 eV from the valence-band top by a hydrogen-like model.", "At a charge of −1, it has 1 Se at 2.54 Å and 3 Te at 2.74 Å, where Cd had 1 Se at 2.68 Å and 3 Te at 2.81 Å.", "Another form of this crystal is 3 meV per atom lower, so this one may be unstable to a distortion that this supercell can't hold."]}, "run_times": {"this_property": ["Our DFT code, r²SCAN DFPT permittivity and Born charges with their ground state (8 atoms, 5×5×5 k-mesh, 7×7×7 k-mesh for the density and further k-points of its own for the field's response): 41 s on 16 vCPUs (AMD EPYC).", "Our DFT code, RPA@r²SCAN dielectric matrix at one q-point with its ground state (8 atoms, 4 k-points, 1,101 empty bands, 150 eV screening cutoff): 13 s on 16 vCPUs (AMD EPYC).", "Our DFT code, DD-RSH-CAM single point (8 atoms, 54 k-points): 32 s on 16 vCPUs (AMD EPYC).", "Our DFT code, r²SCAN single point, 2 runs (8 atoms): 7 s (32 k-points) and 11 s (128 k-points) on 4 vCPUs (AMD EPYC).", "Our DFT code, r²SCAN single point with band energies, 3 runs (8 atoms): from 4 s (32 k-points, bands at 2 k-points) to 10 s (5×5×5 k-mesh, bands at 4 k-points) on 4 vCPUs (AMD EPYC), summing to 21 s.", "Our DFT code, HSE06 single point (8 atoms, 54 k-points): 25 s on 16 vCPUs (AMD EPYC).", "Our DFT code, r²SCAN DFPT Γ-point phonons, permittivity and Born charges with their ground state (8 atoms, 5×5×5 k-mesh, 7×7×7 k-mesh for the density and further k-points of its own for the field's response): 68 s on 16 vCPUs (AMD EPYC).", "pydefect, finite-size charge corrections, 14 runs: 2 to 3 s each on 4 vCPUs (AMD EPYC), summing to 30 s.", "Its runs, timed or not, include those on the perfect crystal, and the semilocal search for the defect's structures."]}}